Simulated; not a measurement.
{"formula": "Rb3(SeO4)2", "space_group": "C2", "property": "refractive index and optical absorption", "method": {"name": "r²SCAN by independent particles, moved to HSE06's gap, without excitons, local fields, phonons or spin–orbit coupling", "program": "dft", "known_error": "We have no test on magnets, and in our tests on 54 other crystals with direct gaps over 1.2 eV, it missed the refractive index measured below the gap by 3% on average."}, "notes": ["In a magnet one shift for all transitions is crude, and those within an ion's own shell, which colour many such crystals, are missing. Local fields, which are strong in a molecule or a molecular ion, would lower the index most along its bonds, and can halve the birefringence.", "The onsets share the error of HSE06's gap. We have no test on such magnets, and in our tests on 44 magnetic insulators of 3d metals HSE06 missed the measured gap by 0.7 eV on average.", "Coordinates of k are in the reciprocal axes of the conventional cell.", "The remaining notes are on the crystal's structure and ground state.", "Where the moments lie on non-metals, the gap in r²SCAN can be far narrower than a hybrid functional's.", "r²SCAN can choose the wrong magnetic order, or give one to a crystal that really has none."], "caution": "The crystal's structure or ground state is in some doubt; see the notes after the results.", "structure": {"cell": {"a": 10.67, "b": 6.144, "c": 7.902, "beta": 114.57}, "sites": [["Rb", "2a", 0, 0, 0], ["Rb", "4c", 0.2151, 0.9797, 0.6216], ["Se", "4c", 0.1014, 0.4861, 0.7654], ["O", "4c", 0.0062, 0.7055, 0.7135], ["O", "4c", -0.0021, 0.2708, 0.3514], ["O", "4c", 0.1536, 0.4134, 0.9832], ["O", "4c", 0.2295, 0.5046, 0.7035]], "relaxed_in": "r²SCAN", "starting_structure": "a calculated one from the Materials Project"}, "values": {"refractive_index_at_long_wavelengths": 1.8, "electronic_permittivity": 3.23, "refractive_index_at_589_nm": 2.86, "refractive_index_at_589_nm_by_polarisation": {"at 3° from a": 1.69, "along b": 1.75, "nearly perpendicular to the ab plane": 4.32}, "birefringence_at_long_wavelengths": 0.451, "birefringence_at_589_nm": 2.625, "abbe_number": null, "onset_of_direct_absorption_at_1_per_μm_eV": 2.12, "onset_above_band_gap_eV": 0.02, "onset_of_direct_absorption_at_10_per_μm_eV": 2.13, "direct_absorption_at_589_nm_per_μm": 0, "efficiency_of_an_ideal_solar_cell_0.5_μm_thick_by_direct_absorption_percent": 17.4}, "ground_state": {"method": "r²SCAN", "program": "dft", "energy_above_hull_meV_per_atom": 69, "magnetic_order": "ferromagnetic", "kind_of_order_is_decided_in_this_method": false}, "notes_on_the_results": {"notes": ["Every transition is moved up by 1.02 eV, which makes the least direct gap 2.12 eV, as in HSE06. The band gap in HSE06 is 2.10 eV, and without phonons nothing is absorbed between the two.", "The transition across r²SCAN's least direct gap, at the zone-boundary point k = (0, 0, 0.5), is weak: its Kane energy 2|p|²/m is 0.10 eV, as a mean over polarisations. No transition at that point up to 3.0 eV higher has a mean Kane energy of 1 eV. But absorption is strong just above that gap, so the transition across the least direct gap doesn't describe the edge.", "Some polarisation reaches 1 per μm at 2.12 eV, and at 2.25 eV all of them do, a spread of 0.13 eV. The first polarisation lies perpendicular to the ab plane and the last at 5° from a, 84° apart.", "Up to 9 eV, the mean ε₂, smoothed by 0.1 eV, has peaks of 5.9 at 2.3 eV, 0.88 at 3.5 eV, 0.89 at 4.0 eV and 2.2 at 8.3 eV.", "The mean index doesn't rise from 656 nm to 486, where it is 2.14 and 1.03, so it has no Abbe number.", "Sunlight (AM1.5G) offers 12.5 mA/cm² above the band gap of 2.10 eV, of which a film 500 nm thick on a mirror, with no reflection at its front, absorbs 10.5. With only the radiative loss of a perfect absorber with that gap, a film's efficiency would be 17.4%.", "The remaining notes are on the crystal's structure and ground state.", "The crystal's relaxation moved far from the starting structure.", "Another structure of this formula, one from the Materials Project in space group C2/m, lies 7 meV per atom below the crystal.", "The magnetic order is undecided, since the lowest states are too close to rank with confidence."]}, "run_times": {"this_property": ["HSE06 single point with band energies (13 atoms, 30 k-points, bands at 6 k-points, spin-polarised): 55 s on 16 vCPUs (Intel Xeon).", "r²SCAN single point with independent-particle optics (13 atoms, 180 k-points, 101 bands, k·p interpolation between the k-points, spin-polarised): 59 s on 16 vCPUs (Intel Xeon).", "r²SCAN single point with independent-particle optics (13 atoms, 180 k-points, 1 k-point for the optics, 19 empty bands, spin-polarised): 59 s on 16 vCPUs (Intel Xeon).", "Together these used 46 vCPU-minutes."]}}